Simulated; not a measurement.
{"formula": "Cs2PaUO6", "space_group": "Fm-3m", "property": "band gap", "method": {"name": "HSE06, without phonons or spin–orbit coupling", "program": "dft", "known_error": "We have no test on such magnets, and in our tests on four magnetic dioxides of actinides HSE06 missed the measured gap by 0.3 eV on average."}, "notes": ["The least direct gap is taken within one spin.", "Spin–orbit coupling, which is left out, splits a partly filled f shell, and may change this gap markedly.", "The remaining notes are on the crystal's structure and ground state.", "Few compounds of Pa have been made, so a missing competing phase is likelier than usual.", "A partly filled 5f shell has several states in r²SCAN, and a calculation can end in one that is up to 0.1 eV per atom above the lowest, with another gap and another ranking of the magnetic orders.", "The ground state's moments on uranium are the spins alone, without the orbital moments that spin–orbit coupling brings. The real moments on uranium, and their order, may be quite different, or they may vanish.", "r²SCAN puts the filled 5f levels of uranium too high and the empty ones too low, so the real gap may be much wider than r²SCAN's, as it was by 1.5 to 2 eV in our tests of three dioxides.", "r²SCAN can choose the wrong magnetic order, or give one to a crystal that really has none."], "caution": "The crystal's structure or ground state is in some doubt; see the notes after the results.", "values": {"band_gap_eV": 3.8, "gap_type": "indirect, but nearly direct", "valence_top_at": "W", "conduction_bottom_at": "Γ", "least_direct_gap_eV": 3.83, "least_direct_gap_at": "Γ", "band_gap_with_spin_orbit_eV": null}, "structure": {"cell": {"a": 8.815}, "sites": [["Cs", "8c", 0.25, 0.25, 0.25], ["Pa", "4a", 0, 0, 0], ["U", "4b", 0.5, 0.5, 0.5], ["O", "24e", 0.2512, 0, 0]], "relaxed_in": "r²SCAN", "starting_structure": "a calculated one from the Alexandria database"}, "ground_state": {"method": "r²SCAN", "program": "dft", "energy_above_hull_meV_per_atom": 3, "band_gap_eV": 1.66, "band_gap_with_spin_orbit_eV": 1.29, "magnetic_order": "ferromagnetic", "kind_of_order_is_decided_in_this_method": false}, "notes_on_the_results": {"notes": ["Both edges belong to the majority spin.", "HSE06 with spin–orbit coupling isn't set up here for magnets. The change that the coupling makes in r²SCAN would leave a gap of 3.43 eV, but what it does to this partly filled shell there needn't hold in HSE06.", "The remaining notes are on the crystal's structure and ground state.", "The magnetic order is undecided, since the lowest states are too close to rank with confidence.", "The gap depends on the order: in r²SCAN and on the same k-points, another state, with opposed spins and no net moment, has a gap that is 0.11 eV wider."]}, "run_times": {"this_property": ["HSE06 single point, 2 runs (10 atoms, 4×4×4 k-mesh, spin-polarised): 19 to 41 s each on 16 vCPUs.", "PBEsol+U single point, 2 runs (10 atoms, 16 k-points, spin-polarised): 4 s each on 4 vCPUs (AMD EPYC).", "PBEsol+U search for the lowest filling of the orbitals (10 atoms, 16 k-points, spin-polarised, light settings): 22 s on 4 vCPUs (AMD EPYC).", "Together these used 18 vCPU-minutes."]}}